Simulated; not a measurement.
{"formula": "CoSbS", "space_group": "Pmn2_1", "property": "Bader charges", "method": {"name": "r²SCAN, with Bader's analysis of the density", "program": "our DFT code", "known_error": "In our tests on over 100 crystals, our DFT code's and VASP's mean charges of an element differed by 0.01 e in the median, and by about 0.3 e at most, in perchlorates, where our DFT code's match a calculation with all the electrons."}, "notes": ["A Bader charge is not an oxidation state: in a salt it's usually smaller, and in an alloy it also counts how the atoms share the space.", "Our own script averages the atoms' charges, and gives any maximum of the density on a bond between two like atoms of a non-metal or metalloid to those atoms.", "Electrons between the atoms, as in an electride, count as an atom's unless the density has a maximum there.", "The values leave out spin–orbit coupling.", "The remaining notes are on the crystal's structure and ground state.", "A real form can lie above another if it is made at high pressure or temperature. DFT can also misrank two forms, as r²SCAN puts rutile above anatase, and hcp Co above bcc."], "caution": "The crystal's structure or ground state is in some doubt; see the notes after the results.", "values": {"mean_charges_e": {"Co": 0.22, "Sb": 0.55, "S": -0.76}, "mean_basin_volumes_Å3": {"Co": 11.4, "Sb": 20.6, "S": 19.1}}, "structure": {"cell": {"a": 3.624, "b": 4.844, "c": 5.817}, "sites": [["Co", "2a", 0, 0.2199, 0], ["Sb", "2a", 0, 0.4638, 0.3736], ["S", "2a", 0, 0.0433, 0.6351]], "relaxed_in": "r²SCAN", "starting_structure": "a measured one from the Crystallography Open Database"}, "ground_state": {"method": "r²SCAN", "program": "our DFT code", "energy_above_hull_meV_per_atom": 10, "magnetic_order": "none"}, "notes_on_the_results": {"notes": ["The remaining notes are on the crystal's structure and ground state.", "The crystal lies 10 meV per atom above another structure of this formula, a measured one (COD 9004094) in space group Pbca.", "The ground state's bands, in r²SCAN, touch or overlap only slightly, and that functional can close a real gap."]}, "run_times": {"this_property": ["Our DFT code, r²SCAN single point with Bader charges (6 atoms, 840 k-points): 31 s on 4 vCPUs (AMD EPYC)."]}}